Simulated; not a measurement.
{"material": "amorphous SiO₂/largely crystalline HfO₂ with an oxide layer of 75% V and 25% Sc", "family": "dipole layers between amorphous silica and largely crystalline hafnia", "design": {"dopant": "V", "codopant": "Sc", "share": 25}, "added_cations_1e14_per_cm2": {"Sc": 1.81, "V": 5.44}, "method": "Learned potentials made this structure. NEP89 quenched the two films, and PET-MAD relaxed them, and then, with every mass set to 25 u, melted the middle of the stack at 5000 K, held it at 3200 K for 4.5 ps, cooled it to 1400 K in 9 ps and then to 100 K, and relaxed it. r²SCAN at 500 eV (PAW, Γ point, dipole correction) then relaxed it for up to 12 steps, towards 0.12 eV/Å. Atoms tagged 0 stayed where the potentials put them, and those tagged 2 moved as one body. The undoped stacks' and crystalline oxides' values were calculated beforehand in the DFT code, with the same PAW files. A threshold shift is the vacuum step of a blank, which is the same stack with a layer of HfO₂, less this stack's.", "check_against_measurements": "This method missed its check: for six elements, differences between mean shifts were 0.32 V off, where 0.25 was allowed and predicting no change gives 0.44. That supports a large change's direction, and not its size. The other quantities are unchecked. Measured with Sc alone, in other stacks: −0.05 V for a whole film of its oxide, with fixed charge taken out (Adachi et al., ECS Transactions 11(4), 157, 2007). No measured shift was compared for V.", "limits": "There is no silicon channel, gate metal or fixed charge, and the layer was put at the interface by hand. The potentials have no explicit long-range electrostatics. PET-MAD's energies favour large dipoles more than r²SCAN's do, so it probably exaggerates differences between layers. The slab's free faces can set its gap. The melt's height is fixed by an assumed volume for each oxide, which the added thickness mostly repeats.", "note": "This is one small glass. Its step scatters from glass to glass by 0.6 to 1.2 V, depending on the layer, so only the mean of many is a prediction. A state's shares are as the DFT code divides it among the atoms, and another division would give other shares.", "zero_of_the_shifts": "The blank only adds HfO₂ to HfO₂, which should shift nothing, yet its vacuum step lies 0.26 ± 0.05 V from that of the stack with no layer, for an unknown cause. So the zero of these shifts is unsure by about that much, and those from the blank were mostly more negative than the measured ones. This layer's mean shift is negative from the blank and positive from the stack with no layer, so the calculation doesn't show which way it moves a threshold.", "threshold_shift_of_all_cells_V": {"mean": -0.127, "standard_error": 0.072, "cells": 121, "mean_from_the_stack_with_no_layer": 0.141}, "r2SCAN": {"vacuum_step_hafnia_less_silica_eV": -0.725, "slab_gap_eV": 1.304, "highest_filled_state_shares": {"Si": 0.0, "O": 0.95, "Hf": 0.05, "Sc": 0.0, "V": 0.0}, "lowest_empty_state_shares": {"Si": 0.01, "O": 0.24, "Hf": 0.0, "Sc": 0.0, "V": 0.74}, "threshold_shift_V": -1.417, "largest_force_left_eV_per_angstrom": 0.116, "dopants": {"Sc": {"effective_coordination_number": 4.5, "oxygen_bond_angstrom": 2.046, "share_of_its_oxygens_on_Si": 0.5, "share_of_its_oxygens_on_Hf": 0.4}, "V": {"effective_coordination_number": 3.89, "oxygen_bond_angstrom": 1.716, "share_of_its_oxygens_on_Si": 0.26, "share_of_its_oxygens_on_Hf": 0.48}}, "Si_O_Si_bridges": 41, "oxygens_on_one_Si": 14, "O_O_bonds": 0}, "structure_from_the_learned_potentials": {"cell_angstrom": [10.5, 10.5, 30.0], "elements": "Si Si O O O Si O Si Si O O Si O O Si O O O O O O Si O O Si Si Si Si O O O Si O O O O Si O Si O O O O O Si O O O Si O O Si O Si O O Si O O O Si O Si O O O O O Si O Si O Hf O Hf O O O O O O O O O Hf Hf Hf Hf O O O O O O O Hf Hf Hf O O O O O Hf Hf O O O O Hf O Hf O O O Hf O Hf Hf O Hf O O Hf O O O O Hf Hf Hf O Hf O O O O O Hf O Hf O O O Sc V O O O V V O O O O O O O O O O V V O V O O Sc O O", "tags": "11010011101110000100101101000010011000100000001101111100010111110011101111111111112121212122211211222122222122221212212212121221212111212111122211111111111111111111111111", "positions_angstrom": [[9.778, 9.275, 17.367], [5.64, 7.47, 9.584], [6.332, 1.3, 5.304], [7.592, 7.27, 12.709], [5.314, 8.679, 8.512], [4.929, 1.329, 6.158], [4.436, 2.121, 11.297], [8.582, 3.914, 10.651], [1.488, 0.064, 13.514], [9.841, 3.925, 7.032], [4.06, 7.531, 14.51], [5.119, 0.656, 11.103], [1.954, 5.218, 9.796], [1.359, 10.039, 5.551], [8.41, 9.022, 7.499], [3.289, 8.158, 5.731], [5.456, 6.79, 6.528], [10.103, 4.522, 10.83], [3.045, 9.826, 7.744], [9.927, 9.384, 7.07], [4.41, 6.537, 10.112], [8.284, 3.799, 7.493], [1.864, 3.052, 11.271], [1.882, 9.062, 13.017], [10.483, 0.13, 6.196], [8.781, 8.342, 12.663], [7.74, 1.018, 6.079], [6.879, 6.454, 7.222], [4.402, 2.863, 6.238], [0.426, 1.409, 7.066], [1.709, 10.466, 15.132], [3.821, 6.833, 6.51], [3.861, 0.31, 5.468], [9.15, 10.338, 16.295], [5.126, 1.958, 14.363], [8.003, 7.577, 6.894], [0.567, 2.962, 7.458], [3.082, 6.84, 7.989], [1.015, 3.969, 10.253], [7.867, 2.301, 7.065], [8.279, 9.181, 9.091], [9.19, 0.723, 5.325], [6.716, 6.516, 8.841], [3.444, 5.372, 5.884], [4.472, 10.071, 8.517], [1.948, 3.514, 6.883], [0.024, 0.592, 13.127], [4.128, 10.394, 10.071], [2.856, 9.693, 6.114], [2.145, 6.426, 12.213], [8.529, 2.518, 11.474], [3.33, 5.753, 9.153], [6.369, 8.337, 10.737], [8.04, 9.682, 15.291], [8.104, 3.951, 9.085], [0.556, 2.949, 9.076], [3.469, 4.04, 6.834], [8.916, 8.895, 14.17], [7.447, 10.14, 6.861], [7.135, 8.72, 16.197], [5.552, 0.411, 14.153], [2.592, 1.032, 12.815], [7.313, 5.689, 12.746], [8.432, 5.137, 13.812], [3.98, 4.497, 8.339], [5.157, 0.792, 7.692], [7.536, 4.954, 11.352], [6.589, 0.471, 10.363], [3.052, 2.417, 12.129], [7.414, 4.981, 6.797], [7.404, 9.555, 10.404], [8.35, 9.664, 11.753], [7.568, 3.988, 20.462], [7.036, 3.716, 18.513], [4.615, 6.26, 20.698], [9.456, 2.134, 18.399], [9.578, 8.132, 21.062], [6.059, 1.266, 17.52], [0.748, 9.854, 17.795], [4.178, 0.093, 19.746], [6.056, 2.535, 21.03], [2.685, 2.902, 20.955], [2.413, 9.547, 24.687], [2.405, 5.745, 20.523], [2.411, 2.863, 23.161], [1.734, 1.026, 16.953], [5.91, 8.112, 23.167], [7.662, 6.86, 16.831], [4.161, 6.708, 22.681], [6.728, 9.607, 19.3], [9.412, 9.543, 24.692], [7.66, 9.23, 22.874], [2.41, 1.487, 24.634], [8.83, 5.52, 20.504], [7.236, 0.32, 14.386], [4.163, 0.198, 24.259], [2.608, 7.176, 18.523], [0.468, 9.222, 19.983], [2.411, 6.737, 24.637], [0.661, 9.23, 22.871], [0.664, 6.709, 22.68], [2.732, 2.514, 15.752], [0.661, 3.98, 22.869], [5.911, 2.864, 23.162], [7.662, 0.196, 24.26], [2.409, 4.295, 24.688], [7.66, 6.71, 22.681], [0.401, 0.691, 20.172], [4.16, 1.459, 22.678], [7.662, 5.447, 24.26], [0.664, 1.458, 22.676], [9.411, 2.863, 23.161], [4.1, 5.799, 18.81], [5.912, 4.292, 24.691], [4.303, 2.958, 18.822], [4.161, 5.447, 24.262], [7.662, 1.459, 22.677], [7.636, 8.125, 20.111], [0.662, 5.446, 24.259], [9.412, 6.734, 24.634], [4.293, 1.784, 20.624], [4.162, 3.981, 22.873], [2.292, 8.444, 20.23], [9.411, 8.113, 23.165], [5.807, 7.844, 21.018], [4.164, 9.233, 22.87], [9.411, 1.483, 24.63], [4.169, 8.319, 17.684], [2.412, 8.113, 23.164], [0.547, 6.198, 16.365], [0.662, 0.198, 24.257], [9.212, 2.787, 20.959], [2.506, 4.103, 19.173], [5.363, 0.031, 12.58], [5.911, 9.541, 24.696], [0.361, 4.354, 15.099], [9.412, 4.293, 24.689], [0.498, 7.12, 19.014], [5.166, 9.994, 18.206], [3.381, 0.21, 17.193], [0.249, 5.967, 20.624], [5.912, 1.481, 24.629], [7.662, 3.981, 22.871], [5.908, 6.732, 24.636], [3.274, 8.983, 15.865], [3.97, 3.205, 14.94], [5.341, 3.555, 16.279], [0.751, 6.831, 14.472], [0.533, 4.132, 19.812], [10.404, 2.302, 19.662], [9.222, 4.179, 15.036], [3.692, 5.006, 15.199], [8.838, 2.588, 14.672], [1.916, 7.648, 16.654], [10.112, 7.693, 12.051], [6.071, 6.19, 15.873], [3.382, 3.484, 13.301], [1.805, 5.282, 17.643], [8.959, 5.251, 16.495], [9.627, 7.763, 16.704], [9.153, 9.145, 18.839], [4.876, 6.122, 14.662], [1.164, 7.433, 12.932], [4.875, 9.936, 15.168], [5.732, 2.896, 17.768], [1.584, 2.37, 18.404], [7.24, 6.863, 18.671], [8.779, 1.331, 12.979], [5.982, 5.044, 20.999], [5.78, 5.505, 13.253]]}, "structure_after_r2SCAN": {"cell_angstrom": [10.5, 10.5, 30.0], "elements": "Si Si O O O Si O Si Si O O Si O O Si O O O O O O Si O O Si Si Si Si O O O Si O O O O Si O Si O O O O O Si O O O Si O O Si O Si O O Si O O O Si O Si O O O O O Si O Si O Hf O Hf O O O O O O O O O Hf Hf Hf Hf O O O O O O O Hf Hf Hf O O O O O Hf Hf O O O O Hf O Hf O O O Hf O Hf Hf O Hf O O Hf O O O O Hf Hf Hf O Hf O O O O O Hf O Hf O O O Sc V O O O V V O O O O O O O O O O V V O V O O Sc O O", "tags": "11010011101110000100101101000010011000100000001101111100010111110011101111111111112121212122211211222122222122221212212212121221212111212111122211111111111111111111111111", "positions_angstrom": [[9.977, 9.401, 17.361], [5.663, 7.485, 9.595], [6.332, 1.3, 5.304], [7.752, 7.402, 12.785], [5.314, 8.679, 8.512], [4.929, 1.329, 6.158], [4.538, 2.196, 11.232], [8.606, 3.99, 10.645], [1.648, 0.225, 13.537], [9.841, 3.925, 7.032], [4.303, 7.686, 14.542], [5.189, 0.712, 11.076], [1.963, 5.24, 9.782], [1.359, 10.039, 5.551], [8.41, 9.022, 7.499], [3.289, 8.158, 5.731], [5.456, 6.79, 6.528], [10.15, 4.529, 10.825], [3.045, 9.826, 7.744], [9.927, 9.384, 7.07], [4.432, 6.545, 10.108], [8.284, 3.799, 7.493], [1.956, 3.106, 11.261], [2.001, 9.233, 12.986], [10.483, 0.13, 6.196], [8.946, 8.465, 12.647], [7.74, 1.018, 6.079], [6.879, 6.454, 7.222], [4.402, 2.863, 6.238], [0.426, 1.409, 7.066], [1.888, 10.601, 15.149], [3.821, 6.833, 6.51], [3.861, 0.31, 5.468], [9.288, 10.453, 16.313], [5.403, 2.144, 14.262], [8.003, 7.577, 6.894], [0.567, 2.962, 7.458], [3.082, 6.84, 7.989], [1.053, 3.973, 10.242], [7.867, 2.301, 7.065], [8.279, 9.181, 9.091], [9.19, 0.723, 5.325], [6.716, 6.516, 8.841], [3.444, 5.372, 5.884], [4.472, 10.071, 8.517], [1.948, 3.514, 6.883], [0.197, 0.789, 13.14], [4.171, 10.425, 10.078], [2.856, 9.693, 6.114], [2.325, 6.614, 12.156], [8.493, 2.629, 11.519], [3.35, 5.764, 9.157], [6.406, 8.346, 10.75], [8.236, 9.797, 15.256], [8.104, 3.951, 9.085], [0.556, 2.949, 9.076], [3.469, 4.04, 6.834], [9.164, 9.09, 14.12], [7.447, 10.14, 6.861], [7.329, 8.78, 16.09], [5.733, 0.563, 14.118], [2.772, 1.182, 12.864], [7.486, 5.815, 12.744], [8.628, 5.212, 13.752], [3.98, 4.497, 8.339], [5.157, 0.792, 7.692], [7.654, 5.138, 11.311], [6.638, 0.49, 10.316], [3.193, 2.541, 12.11], [7.414, 4.981, 6.797], [7.437, 9.573, 10.411], [8.443, 9.722, 11.703], [7.849, 4.1, 20.467], [7.272, 3.839, 18.513], [4.902, 6.375, 20.745], [9.723, 2.326, 18.41], [9.889, 8.244, 21.075], [6.311, 1.378, 17.555], [0.938, 10.006, 17.768], [4.512, 0.214, 19.83], [6.35, 2.67, 21.056], [2.978, 3.057, 20.975], [2.714, 9.679, 24.723], [2.656, 5.919, 20.526], [2.712, 2.995, 23.197], [1.958, 1.173, 16.968], [6.212, 8.244, 23.203], [7.887, 6.966, 16.81], [4.462, 6.84, 22.717], [6.971, 9.581, 19.225], [9.714, 9.675, 24.728], [7.962, 9.362, 22.91], [2.712, 1.618, 24.67], [9.088, 5.668, 20.502], [7.418, 0.431, 14.346], [4.464, 0.329, 24.295], [2.881, 7.294, 18.536], [0.725, 9.366, 19.949], [2.713, 6.869, 24.673], [0.963, 9.362, 22.907], [0.966, 6.841, 22.716], [2.994, 2.587, 15.693], [0.962, 4.112, 22.905], [6.213, 2.995, 23.198], [7.964, 0.328, 24.296], [2.71, 4.427, 24.724], [7.961, 6.842, 22.717], [0.657, 0.835, 20.16], [4.462, 1.591, 22.714], [7.963, 5.578, 24.296], [0.965, 1.59, 22.712], [9.713, 2.994, 23.197], [4.374, 5.924, 18.852], [6.214, 4.423, 24.726], [4.574, 3.081, 18.844], [4.462, 5.579, 24.298], [7.964, 1.59, 22.713], [7.934, 8.165, 20.116], [0.964, 5.578, 24.295], [9.713, 6.865, 24.67], [4.585, 1.925, 20.671], [4.463, 4.113, 22.909], [2.553, 8.613, 20.159], [9.713, 8.244, 23.201], [6.115, 7.938, 21.045], [4.466, 9.365, 22.906], [9.713, 1.614, 24.666], [4.416, 8.451, 17.669], [2.714, 8.245, 23.2], [0.812, 6.345, 16.375], [0.964, 0.329, 24.293], [9.499, 2.928, 20.979], [2.775, 4.241, 19.198], [5.477, 0.129, 12.567], [6.212, 9.673, 24.732], [0.6, 4.519, 15.045], [9.714, 4.425, 24.724], [0.755, 7.241, 18.999], [5.405, 10.12, 18.239], [3.567, 0.322, 17.266], [0.513, 6.129, 20.648], [6.214, 1.613, 24.665], [7.964, 4.113, 22.907], [6.21, 6.864, 24.672], [3.49, 9.126, 15.892], [4.203, 3.334, 14.886], [5.531, 3.647, 16.272], [1.002, 6.998, 14.469], [0.808, 4.278, 19.841], [10.678, 2.462, 19.678], [9.464, 4.326, 15.008], [3.883, 5.13, 15.179], [9.069, 2.717, 14.73], [2.145, 7.79, 16.67], [10.261, 7.778, 12.042], [6.283, 6.258, 15.878], [3.581, 3.631, 13.244], [2.064, 5.403, 17.638], [9.186, 5.37, 16.45], [9.846, 7.892, 16.685], [9.392, 9.235, 18.847], [5.079, 6.25, 14.68], [1.334, 7.588, 12.906], [5.046, 10.158, 15.188], [5.97, 3.013, 17.769], [1.858, 2.525, 18.408], [7.532, 6.924, 18.65], [8.931, 1.496, 13.031], [6.282, 5.174, 21.014], [5.961, 5.619, 13.267]]}, "run_times": ["melt and quench of 2 cells with the learned potential PET-MAD, 64 runs (170 atoms): 3,135 to 6,532 s each on 4 vCPUs (AMD EPYC).", "r²SCAN relaxation, 127 runs (170 atoms): 95 to 1,466 s each on 16 vCPUs (AMD EPYC, Intel Xeon).", "HSE06 single point, 4 runs (170 atoms): 606 to 835 s each on 16 vCPUs (AMD EPYC)."]}